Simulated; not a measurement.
{"formula": "GeSb4S7", "space_group": "P2_1/m", "property": "point defect", "of": {"defect": "Ge on Sb's site", "site": ["Sb", "2e", 0.8479, 0.25, 0.4515]}, "method": {"name": "r²SCAN+rVV10 supercell at one k-point, searched from several starting structures in PBEsol, corrected for its size, and set against HSE06's band edges", "program": "VASP 6.6.1, with our DFT code for the band edges and the permittivity, and pydefect 0.10.1 for the correction", "known_error": "This sort of defect wasn't checked systematically, but donors' levels deeper than 0.1 eV were 0.4 eV from measured ones on average, and anion vacancies' 0.6 eV; formation energies were 0.5 eV off for Schottky and Frenkel pairs, nearly all in halides, and a like calculation of neutral oxygen vacancies was 0.8 eV off."}, "notes": ["Only the nearest neighbours are listed, so longer bonds may be left out.", "The remaining notes are on the crystal's structure and ground state.", "The gap in r²SCAN+rVV10 is typically 20 to 30% too narrow, by our tests."], "caution": "Some of these results are doubtful; see the notes after them.", "structure": {"cell": {"a": 11.343, "b": 3.814, "c": 13.97, "beta": 104.97}, "sites": [["Ge", "2e", 0.1377, 0.25, 0.2924], ["Sb", "2e", 0.4245, 0.25, 0.8759], ["Sb", "2e", 0.555, 0.25, 0.613], ["Sb", "2e", 0.8378, 0.25, 0.0272], ["Sb", "2e", 0.8479, 0.25, 0.4515], ["S", "2e", 0.0099, 0.25, 0.6088], ["S", "2e", 0.026, 0.25, 0.8923], ["S", "2e", 0.261, 0.25, 0.4617], ["S", "2e", 0.3926, 0.25, 0.0434], ["S", "2e", 0.5409, 0.25, 0.3172], ["S", "2e", 0.7386, 0.25, 0.7524], ["S", "2e", 0.7467, 0.25, 0.1744]], "relaxed_in": "r²SCAN+rVV10", "starting_structure": "a guess, made by putting other elements into another crystal's structure, and relaxing or resizing it with learned potentials"}, "values": {"host_band_gap_eV": 1.63, "stable_charges": [1, -1], "further_charges_may_be_stable": true, "transition_levels": [{"charges": "+1/-1", "above_valence_band_eV": 0.13, "below_conduction_band_eV": 1.5}], "formation_energy_with_fermi_level_at_valence_band_top_eV": {"+1": 0.91, "-1": 1.18}, "formation_energy_with_fermi_level_in_mid_gap_eV": 0.36, "growth_for_these_energies": {"favours_the_defect": "most", "chemical_potentials_from_elements_at_0_K_eV": {"Ge": -0.14, "Sb": 0.0}, "in_equilibrium_with": ["the phases into which the crystal would decompose, in its place", "elemental Sb", "solid GeS₂ from the Materials Project", "solid Sb₂S₃ from the Materials Project"]}}, "ground_state": {"method": "r²SCAN+rVV10", "program": "our DFT code", "energy_above_hull_meV_per_atom": 25, "magnetic_order": "none"}, "notes_on_the_results": {"notes": ["Charges from +1 to −1 were calculated, in a supercell of 72 atoms whose images lie 11.3 Å apart. There, at one mean-value k-point, away from Γ, VASP relaxed ten defect structures with PBEsol, and then, with r²SCAN+rVV10, the best at each charge that the defect held. A relaxation stops, often at its first step in the second functional, once it is predicted to gain under 4 meV more in the first or 8 meV in the second, and that gain is counted. One that runs out of steps may have up to 50 meV left. The size correction (after Kumagai and Oba) uses a static permittivity of 11 to 90 by axis. Of three sites it is on the one that is lowest at a charge of −1, by 0.22 and 0.24 eV in PBEsol. Its other charges were started only there, and on another site its levels may differ. Of the four sites that Sb has, only three were calculated.", "Aligned by the mean electrostatic potential, HSE06's valence-band top lies 0.25 eV below r²SCAN+rVV10's, and its conduction-band bottom 0.16 eV above r²SCAN+rVV10's, whose gap is 1.22 eV with the supercell's settings. These values leave out spin–orbit coupling, which narrows the ground state's gap by 0.03 eV. Unless it is said below, a deep level stays put while those edges move, so its depth changes by that edge's shift.", "The level (+1/−1) takes more than one electron at once (negative U), and there the charge 0 lies 0.12 eV higher by a hydrogen-like estimate.", "At a charge of −1, it has 5 S at 2.41 to 2.78 Å, where Sb had 5 S at 2.47 to 2.77 Å. At a charge of +1, it has 3 S at 2.41 to 2.52 Å, where Sb had 5 S at 2.47 to 2.77 Å (of which 2 S are now 2.96 to 3.31 Å away), and lies 0.6 Å off the site, and one S atom has moved 0.9 Å towards the defect's site, and two S have formed a bond of 2.08 Å.", "These energies put the crystal 25 meV per atom above its competing phases of other formulas, which is within the functional's error, so it is taken as level with them, which narrows the chemical potentials' range or fixes them.", "A separate search, for the crystal's doping limits, found this defect lower, with a formation energy at the valence-band top of 0.20 eV at a charge of +1, though perhaps on another site. So a stable charge or a level may be missing or wrong here.", "With the Fermi level less than 0.45 eV below the conduction-band bottom its energy is below zero, so it would form until it had pushed the Fermi level back.", "The remaining notes are on the crystal's structure and ground state.", "Learned potentials relaxed some other structures of this formula and put them higher, and DFT didn't calculate them, so one may still be lower."]}, "run_times": {"this_property": ["Our DFT code, r²SCAN single point (24 atoms, 18 k-points): 16 s on 4 vCPUs (AMD EPYC).", "Our DFT code, r²SCAN single point (24 atoms, 72 k-points): 10 s on 16 vCPUs (AMD EPYC).", "Our DFT code, r²SCAN single point with band energies, 3 runs (24 atoms): from 12 s (42 k-points, bands at 4 k-points) to 15 s (18 k-points, bands at 26 k-points) on 16 vCPUs (AMD EPYC), summing to 42 s.", "Our DFT code, HSE06 single point with band energies (24 atoms, 30 k-points, bands at 4 k-points): 5.1 min on 32 vCPUs (AMD EPYC).", "Our DFT code, r²SCAN DFPT Γ-point phonons, permittivity and Born charges with their ground state (24 atoms, 42 k-points, further k-points of its own for the field's response): 3.6 min on 16 vCPUs (AMD EPYC).", "Our DFT code, r²SCAN DFPT Γ-point phonons with their ground state (24 atoms, 160 k-points): 11 min on 16 vCPUs (AMD EPYC).", "pydefect, finite-size charge corrections, 9 runs: 2 to 4 s each on 4 vCPUs (Intel Xeon), summing to 23 s.", "Its runs, timed or not, include those on the perfect crystal, and any on an element, but not those behind its hull of competing phases."]}}